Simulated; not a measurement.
{"formula": "Hf4TiIn3", "space_group": "P4/mmm", "property": "electric field gradients and quadrupole couplings", "method": {"name": "r²SCAN", "program": "dft", "known_error": "In our tests on 74 crystals, 83 quadrupole couplings of various elements lay typically 10% from the measured ones, and within 25% four times in five, though small ones can be far off."}, "notes": ["The gradients are for atoms at rest. Vzz is the tensor's principal value of largest size. A coupling is the size of eQVzz/h, for the isotope's tabulated quadrupole moment Q (Stone, IAEA, INDC(NDS)-0833, 2021). A site's number counts its element's sites in the structure's order.", "Spin–orbit coupling is left out, which can move the gradients at and beside Hf and In. In our tests it moved some heavy elements' by next to nothing, and Bi's in Bi₂Se₃ by over half."], "caution": "Some of these results are doubtful; see the notes after them.", "values": {"sites": {"Hf1": {"Vzz_1e21_V_per_m2": 7.0, "asymmetry": 0.0, "isotope": "177Hf", "quadrupole_coupling_size_MHz": 570, "highest_NQR_line_MHz": 122}, "Hf2": {"Vzz_1e21_V_per_m2": 14.8, "asymmetry": 0.0, "isotope": "177Hf", "quadrupole_coupling_size_MHz": 1209, "highest_NQR_line_MHz": 259}, "Ti": {"Vzz_1e21_V_per_m2": -2.12, "asymmetry": 0.0, "isotope": "49Ti", "quadrupole_coupling_size_MHz": 12.6, "highest_NQR_line_MHz": 2.71}, "In1": {"Vzz_1e21_V_per_m2": -13.5, "asymmetry": 0.0, "Vzz_axis": "along c", "isotope": "115In", "quadrupole_coupling_size_MHz": 251, "highest_NQR_line_MHz": 41.8}, "In2": {"Vzz_1e21_V_per_m2": -13.2, "asymmetry": 0.0, "Vzz_axis": "along c", "isotope": "115In", "quadrupole_coupling_size_MHz": 246, "highest_NQR_line_MHz": 41.0}}}, "structure": {"cell": {"a": 3.079, "c": 17.787}, "sites": [["Hf", "2g", 0, 0, 0.1169], ["Hf", "2g", 0, 0, 0.3753], ["Ti", "1c", 0.5, 0.5, 0], ["In", "1d", 0.5, 0.5, 0.5], ["In", "2h", 0.5, 0.5, 0.2485]], "relaxed_in": "r²SCAN", "starting_structure": "a calculated one from the Alexandria database"}, "ground_state": {"method": "r²SCAN", "program": "dft", "energy_above_hull_meV_per_atom": 43, "magnetic_order": "none"}, "notes_on_the_results": {"notes": ["By Löwdin's projections, In1's p orbital along the axis of Vzz holds 0.95 electrons, and the two across it 0.72 each on average; In2's p orbital along the axis of Vzz holds 0.97 electrons, and the two across it 0.72 each on average. These counts move charge from anions to cations, so they compare only between sites with like neighbours, and to about 0.03 electron. In our tests such counts followed large changes of a gradient, but not always those of about 10%.", "At Hf1, Hf2 and Ti, a coarser mesh of k-points may change the gradient by up to a quarter, or by 0.04 × 10²¹ V/m² where it is small."]}, "run_times": {"this_property": ["r²SCAN single point with electric field gradients (8 atoms, 2,352 k-points): 20 s on 16 vCPUs (AMD EPYC).", "r²SCAN single point with electric field gradients (8 atoms, 1,156 k-points): 42 s on 4 vCPUs (AMD EPYC).", "r²SCAN single point (8 atoms, 484 k-points): 32 s on 4 vCPUs (AMD EPYC).", "Together these used 10 vCPU-minutes."]}}